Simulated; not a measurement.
{"formula": "V2PTe2", "space_group": "R-3m", "property": "band gap", "method": {"name": "HSE06, without phonons or spin–orbit coupling", "program": "dft", "known_error": "In our tests HSE06 left no gap in two magnets that are measured to have one of about 1 eV or more."}, "notes": ["The calculation keeps the crystal's symmetry, so it could miss a gap that needs orbitals or charges to order, or atoms to pair.", "The remaining notes are on the crystal's structure and ground state.", "r²SCAN+rVV10 can give a metal moments that are too large, or that the real one lacks, and can choose the wrong order."], "caution": "The crystal's structure or ground state is in some doubt; see the notes after the results.", "structure": {"cell": {"a": 3.598, "c": 28.517}, "sites": [["V", "6c", 0, 0, 0.3753], ["P", "3a", 0, 0, 0], ["Te", "6c", 0, 0, 0.2286]], "relaxed_in": "r²SCAN+rVV10", "starting_structure": "a calculated one from the Alexandria database"}, "values": {"band_gap_eV": 0.0}, "ground_state": {"method": "r²SCAN+rVV10", "program": "dft", "energy_above_hull_meV_per_atom": 102, "band_gap_eV": 0.0, "band_gap_with_spin_orbit_eV": 0.0, "magnetic_order": "antiferromagnetic", "kind_of_order_is_decided_in_this_method": false}, "notes_on_the_results": {"notes": ["The remaining notes are on the crystal's structure and ground state.", "The magnetic order is undecided, since the states that were compared may fill their orbitals differently.", "In its magnetic order, a distortion strains the crystal by up to 2.8%, which is averaged out in the structure that is given."]}, "run_times": {"this_property": ["HSE06 single point with band energies (10 atoms, 72 k-points, bands at 12 k-points, spin-polarised): 60 s on 16 vCPUs (AMD EPYC).", "PBEsol+U single point, 4 runs (10 atoms, 12 k-points, spin-polarised): 7 to 8 s each on 4 vCPUs (AMD EPYC), summing to 31 s.", "PBEsol+U search for the lowest filling of the orbitals (10 atoms, 12 k-points, spin-polarised, light settings): 21 s on 4 vCPUs (AMD EPYC).", "HSE06 single point (10 atoms, 72 k-points, spin-polarised): 38 s on 16 vCPUs (AMD EPYC).", "Together these used 30 vCPU-minutes."]}}